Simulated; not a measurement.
{"formula": "Ac2NpPuN6", "space_group": "P2_1/c", "property": "refractive index and optical absorption", "method": {"name": "r²SCAN by independent particles, moved to HSE06's gap, without excitons, local fields, phonons or spin–orbit coupling", "program": "dft", "known_error": "We have no test on magnets, and in our tests on 54 other crystals with direct gaps over 1.2 eV, it missed the refractive index measured below the gap by 3% on average."}, "notes": ["Spin–orbit coupling, which is left out, splits a partly filled f shell, and may change the gap and this spectrum markedly.", "The onsets share the error of HSE06's gap. We have no test on such magnets, and in our tests on four magnetic dioxides of actinides HSE06 missed the measured gap by 0.3 eV on average.", "The remaining notes are on the crystal's structure and ground state.", "A partly filled 5f shell has several states in r²SCAN, and a calculation can end in one that is up to 0.1 eV per atom above the lowest, with another gap and another ranking of the magnetic orders.", "The ground state's moments on neptunium and plutonium are the spins alone, without the orbital moments that spin–orbit coupling brings. The real moments on neptunium and plutonium, and their order, may be quite different, or they may vanish.", "r²SCAN puts the filled 5f levels of neptunium and plutonium too high and the empty ones too low, so the real gap may be much wider than r²SCAN's.", "The ground state's two gaps alone don't show whether spin–orbit coupling has inverted the bands.", "With spin–orbit coupling a gap in r²SCAN is usually too narrow, unless the bands are inverted, so it needn't be nearer the real one than the gap without.", "r²SCAN can choose the wrong magnetic order, or give one to a crystal that really has none."], "caution": "Some of these results are doubtful; see the notes after them.", "structure": {"cell": {"a": 6.015, "b": 6.069, "c": 10.376, "beta": 124.33}, "sites": [["Ac", "4e", 0.2584, 0.0275, 0.7539], ["Np", "2a", 0, 0, 0], ["Pu", "2d", 0.5, 0, 0.5], ["N", "4e", 0.1615, 0.0125, 0.2304], ["N", "4e", 0.2873, 0.7002, 0.0369], ["N", "4e", 0.3082, 0.2141, 0.0342]], "relaxed_in": "r²SCAN", "starting_structure": "a calculated one from the Alexandria database"}, "values": {"refractive_index_at_long_wavelengths": 2.96, "electronic_permittivity": 8.77, "refractive_index_at_589_nm": 3.35, "refractive_index_at_589_nm_by_polarisation": {"nearly perpendicular to the ab plane": 3.18, "along b": 3.32, "at 4° from a": 3.53}, "birefringence_at_long_wavelengths": 0.206, "birefringence_at_589_nm": 0.35, "abbe_number": null, "onset_of_direct_absorption_at_1_per_μm_eV": 2.02, "onset_above_band_gap_eV": 0.09, "onset_of_direct_absorption_at_10_per_μm_eV": 2.63, "direct_absorption_at_589_nm_per_μm": 4.3, "efficiency_of_an_ideal_solar_cell_0.5_μm_thick_by_direct_absorption_percent": 21.2}, "ground_state": {"method": "r²SCAN", "program": "dft", "energy_above_hull_meV_per_atom": 2, "magnetic_order": "ferrimagnetic"}, "notes_on_the_results": {"notes": ["Every transition is moved up by 1.12 eV, which makes the least direct gap 1.96 eV, as in HSE06. The band gap in HSE06 is 1.93 eV, and without phonons nothing is absorbed between the two.", "The transition across r²SCAN's least direct gap, at Γ, is forbidden or nearly so: its Kane energy 2|p|²/m is under 0.01 eV. The first transition at that point whose mean Kane energy is 1 eV or more lies 1.05 eV higher.", "The polarisations' onsets lie close together: their spread, from where one reaches 1 per μm to where all do, is 0.05 eV.", "Up to 9 eV, the mean ε₂, smoothed by 0.1 eV, has peaks of 7.9 at 3.4 eV and 8.9 at 6.0 eV.", "Light of 589 nm lies above the direct gap, so the index there is the real part of a complex one, which we haven't tested and which can change fast with the wavelength. The mean index rises by 0.3147 from 656 to 486 nm, for an Abbe number of 7.4, which doesn't count, since the crystal absorbs at or near those wavelengths.", "Sunlight (AM1.5G) offers 16.3 mA/cm² above the band gap of 1.93 eV, of which a film 500 nm thick on a mirror, with no reflection at its front, absorbs 14.2. With only the radiative loss of a perfect absorber with that gap, a film's efficiency would be 21.2%. That is as uncertain as the absorption near the edge.", "The shift exceeds the gap that it corrects, so the strength of the absorption near the edge is uncertain. Where that absorption is strong, the index is uncertain too, even at long wavelengths. In a magnet one shift for all transitions is crude, and those within an ion's own shell, which colour many such crystals, are missing. With Np and Pu, spin–orbit coupling could lower the edge by anything from almost nothing to about 1.2 eV, and no value from this spectrum is corrected for that. If p, d or f levels of Np and Pu form a band edge, spin–orbit coupling mixes them, which can brighten a weak or forbidden transition, though not one that parity forbids. r²SCAN misplaces the f levels of Np and Pu, so the transitions from or to them are unreliable."]}, "run_times": {"this_property": ["HSE06 single point with band energies, 2 runs (20 atoms, 24 k-points, bands at 6 k-points, spin-polarised): 20 to 21 min each on 32 vCPUs (Intel Xeon).", "PBEsol+U single point, 2 runs (20 atoms, 8 k-points, spin-polarised): 1.7 to 1.8 min each on 4 vCPUs (Intel Xeon).", "PBEsol+U search for the lowest filling of the orbitals (20 atoms, 8 k-points, spin-polarised, light settings): 6.0 min on 4 vCPUs (Intel Xeon).", "r²SCAN single point with independent-particle optics, 2 runs (20 atoms, 120 k-points, spin-polarised): 3.2 min (1 k-point for the optics, 123 empty bands) and 19 min (161 empty bands, k·p interpolation between the k-points) on 16 vCPUs.", "Together these used 29 vCPU-hours."]}}